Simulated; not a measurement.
{"formula": "InTa(PO4)2(SO4)", "space_group": "Cc", "property": "point defect", "of": {"defect": "interstitial H"}, "method": {"name": "HSE06 supercell at one k-point, with the atoms held where r²SCAN left them after a search in PBEsol, and corrected for its size", "program": "VASP 6.6.1, with our DFT code for the band gap and the permittivities, and pydefect 0.10.1 for the correction"}, "notes": ["Charges from +1 to −1 were calculated, in a supercell of 102 atoms whose images lie 9.4 Å apart. There, at one mean-value k-point, away from Γ, VASP relaxed eleven defect structures with PBEsol, and then, with r²SCAN, the best at each charge that the defect held. A relaxation stops, often at its first step in the second functional, once it is predicted to gain under 4 meV more in the first or 8 meV in the second, and that gain is counted. One that runs out of steps may have up to 50 meV left. The size correction (after Kumagai and Oba) uses a static permittivity of 7.8 to 9.2 by axis.", "Only its likeliest places were calculated, so a lower one may have been missed. Only the nearest neighbours are listed, so longer bonds may be left out.", "The remaining notes are on the crystal's structure and ground state.", "In a wide-gap oxide of Ti, V, Nb, Ta, Mo or W, the gap in r²SCAN is typically 0 to 15% below the measured edge of absorption, by our tests."], "caution": "Some of these results are doubtful; see the notes after them.", "structure": {"cell": {"a": 14.635, "b": 8.496, "c": 9.374, "beta": 121.42}, "sites": [["In", "4a", 0.0069, 0.2463, 0.0179], ["Ta", "4a", 0.2061, 0.2586, 0.6148], ["P", "4a", 0.1078, 0.4658, 0.8152], ["P", "4a", 0.4628, 0.3917, 0.8137], ["S", "4a", 0.2503, 0.0971, 0.3188], ["O", "4a", 0.0242, 0.4351, 0.1765], ["O", "4a", 0.0646, 0.3398, 0.8747], ["O", "4a", 0.0559, 0.1979, 0.4676], ["O", "4a", 0.1796, 0.2073, 0.1891], ["O", "4a", 0.1889, 0.4276, 0.4662], ["O", "4a", 0.1786, 0.3861, 0.7544], ["O", "4a", 0.2391, 0.1082, 0.4679], ["O", "4a", 0.2198, 0.0679, 0.7569], ["O", "4a", 0.3599, 0.122, 0.363], ["O", "4a", 0.3593, 0.2899, 0.7534], ["O", "4a", 0.4443, 0.4489, 0.3622], ["O", "4a", 0.4864, 0.4011, 0.6762]], "relaxed_in": "r²SCAN", "starting_structure": "a calculated one from the Materials Project"}, "values": {"host_band_gap_eV": 5.04, "stable_charges": [1, 0, -1], "transition_levels": [{"charges": "+1/0", "above_valence_band_eV": 4.29, "below_conduction_band_eV": 0.75}, {"charges": "0/-1", "above_valence_band_eV": 4.36, "below_conduction_band_eV": 0.68}]}, "ground_state": {"method": "r²SCAN", "program": "our DFT code", "energy_above_hull_meV_per_atom": 40, "magnetic_order": "none"}, "notes_on_the_results": {"notes": ["VASP then ran HSE06 on three of the defect's structures and on the perfect cell, with the atoms held. Those are the states that were stable in r²SCAN or might become so, and the hybrid hasn't tested any other charge. The valence-band top is the perfect cell's highest level, moved by r²SCAN's step from its k-point to the true top, and the gap of 5.0 eV is HSE06's by our DFT code. These values leave out spin–orbit coupling, which narrows the ground state's gap by 0.06 eV.", "As the Fermi level rises through the gap, the defect's charge goes from +1 to 0, then −1. (+1/0) lies 4.29 eV above the valence-band top and 0.75 eV below the conduction-band bottom. (0/−1) lies 4.36 eV above the valence-band top and 0.68 eV below the conduction-band bottom.", "Counting from the valence-band top, the study from r²SCAN's energies, in the same gap, has (+1/0) at 3.69 eV; (0/−1) unsettled at 4.73 eV. That study's energy at a charge of 0 isn't plain r²SCAN's, whose self-interaction tends to spread a carrier. The trapped electron's energy is taken from its orbital, as calculated in the same structure without that carrier.", "At a charge of +1, it has 1 O at 0.98 Å. At a charge of 0, with one unpaired electron and 89% of the atoms' spin on one Ta, it has 1 O at 0.98 Å. At a charge of −1, it has 1 P at 1.39 Å, and one P atom has moved 1.1 Å towards it.", "At a charge of −1, HSE06 leaves a force of 1.3 eV/Å, net of any in the perfect cell, on an atom, so that state might gain up to some tenths of an eV by relaxing. With self-interaction taken out, the study in r²SCAN traps an electron 1.35 eV from the conduction-band bottom, at a charge of 0. Methods can differ by half an eV or more on such a carrier, even on one structure.", "The charge 0 is stable by only 0.04 eV, which is within this method's error, so it may not be stable at all. In the study in r²SCAN, the last electron at a charge of −1 is bound hardly more deeply, if at all, than one that traps itself in the perfect crystal, which gains 0.93 eV with its self-interaction avoided. So it may belong or pass to the host, and that charge may not be stable. In such a compound of Ta, HSE06's gap may be too wide as well as too narrow, and the levels' depths err with it.", "The remaining notes are on the crystal's structure and ground state.", "The crystal's relaxation moved far from the starting structure."], "on_the_method": {"known_error": "This sort of defect wasn't checked systematically, but donors' levels deeper than 0.1 eV were 0.3 eV from measured ones on average, and anion vacancies' 0.5 eV."}}, "run_times": {"this_property": ["Our DFT code, r²SCAN single point (34 atoms, 24 k-points): 43 s on 4 vCPUs (Intel Xeon).", "Our DFT code, HSE06 single point with band energies (34 atoms, 16 k-points, bands at 1 k-point): 4.8 min on 16 vCPUs (Intel Xeon).", "Our DFT code, r²SCAN single point with band energies (34 atoms, 36 k-points, bands at 4 k-points): 12 s on 16 vCPUs (Intel Xeon).", "Our DFT code, r²SCAN DFPT Γ-point phonons, permittivity and Born charges with their ground state (34 atoms, 24 k-points, further k-points of its own for the field's response): 6.3 min on 16 vCPUs (Intel Xeon).", "pydefect, finite-size charge corrections, 21 runs: 2 to 3 s each on 4 vCPUs, summing to 50 s.", "Its runs, timed or not, include those on the perfect crystal, and the semilocal search for the defect's structures."]}}